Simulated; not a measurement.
{"formula": "Ca3WO6", "space_group": "R-3", "property": "lattice thermal conductivity", "of": {"temperature_K": 600}, "method": {"name": "the phonons' Boltzmann equation with three-phonon, four-phonon and isotope scattering, and wave-like tunnelling between branches, on forces from r²SCAN", "program": "The DFT code, phono3py 4.13 and FourPhonon 1.3, with our own scripts for the force constants", "known_error": "In our test of r²SCAN near 300 K on 7 crystals with such strongly damped phonons, it was typically a factor of 1.4 from the measured value, and mostly too low."}, "notes": ["The crystal is taken as perfectly ordered, and any mixing of its elements on one kind of site, as in a solid solution, would usually lower the conductivity, and greatly if their masses differ widely.", "The conductivity is a mean over directions, for the perfect lattice as it is at 0 K, whether or not that survives to this temperature.", "The force constants were fitted to the forces in 70 randomly displaced supercells, with Born charges found by perturbation theory with r²SCAN.", "The strongest bonds set the cubic forces' share, which says little of a loosely held atom.", "The carriers' medians are weighted by the heat that each mode carries, and that of the free path needn't be the product of the other two. These medians follow whichever modes still carry the heat, so more scattering can raise them.", "Branches are counted from the lowest at each wavevector.", "The phonons' mesh has 375 wavevectors, and a listed mode's share of the heat is that of all its equivalent wavevectors together. The modes nearest Γ also stand for the longer waves that the mesh misses, so their shares, and those of the lowest frequencies, depend on the mesh.", "Tunnelling between branches is in the conductivity, and is left out of the shares of the heat and of the medians.", "The grains' walls are taken to scatter every phonon. The values by axis within one grain have the bulk crystal's tunnelling.", "An element's sites are numbered in the order in which the structure lists them.", "Wavevectors q are in the reciprocal axes of the conventional cell.", "The values leave out spin–orbit coupling.", "The remaining notes are on the crystal's structure and ground state.", "In a wide-gap oxide of Ti, V, Nb, Ta, Mo or W, the gap in r²SCAN is typically 0 to 15% below the measured edge of absorption, by our tests."], "caution": "Some of these results are doubtful; see the notes after them.", "structure": {"cell": {"a": 9.358, "c": 10.968}, "sites": [["Ca", "18f", 0.0415, 0.2697, 0.2057], ["W", "3a", 0, 0, 0], ["W", "3b", 0, 0, 0.5], ["O", "18f", 0.0261, 0.1773, 0.896], ["O", "18f", 0.0275, 0.1852, 0.4039]], "relaxed_in": "r²SCAN", "starting_structure": "a calculated one from the Alexandria database"}, "values": {"conductivity_W_per_m_K": 3.4, "conductivity_by_axis_W_per_m_K": {"a": 3.5, "b": 3.5, "c": 3.2}, "isotopically_pure_conductivity_W_per_m_K": 3.4, "conductivity_in_100_nm_grains_W_per_m_K": 2.6, "conductivity_by_axis_within_one_100_nm_grain_W_per_m_K": {"a": 2.7, "b": 2.7, "c": 2.4}, "frequency_below_which_heat_is_carried_in_100_nm_grains_cm-1": {"50%": 64, "90%": 209}, "percent_of_heat_by_the_lowest_three_branches_in_100_nm_grains": 74, "lattice_thermal_diffusivity_mm2_per_s": 1.2, "isochoric_heat_capacity_MJ_per_m3_K": 2.78, "heat_carriers": {"median_free_path_nm": 25, "median_speed_km_per_s": 3.0, "median_lifetime_ps": 8.1, "percent_of_heat_capacity_that_carries_half_the_heat": 0.52}, "frequency_below_which_heat_is_carried_cm-1": {"50%": 59, "90%": 171}, "percent_of_heat_by_frequency_cm-1": {"0 to 50": 37, "50 to 100": 45, "100 to 150": 6, "150 to 200": 4, "200 to 250": 3, "250 to 300": 1, "over 300": 4}, "percent_of_heat_by_branch": {"1": 28, "2": 30, "3": 23, "4": 3, "5": 2, "6": 2, "7 to 60": 13}, "modes_that_carry_the_most_heat": [{"branch": 3, "at": "q = (1/5, 0, 0)", "equivalent_wavevectors": 6, "frequency_cm-1": 53, "speed_km_per_s": 6.1, "lifetime_ps": 11, "percent_of_heat": 6.9}, {"branch": 2, "at": "q = (1/5, 0, 0)", "equivalent_wavevectors": 6, "frequency_cm-1": 30, "speed_km_per_s": 3.6, "lifetime_ps": 22, "percent_of_heat": 5.0}, {"branch": 1, "at": "q = (1/5, 0, 0)", "equivalent_wavevectors": 6, "frequency_cm-1": 24, "speed_km_per_s": 2.9, "lifetime_ps": 30, "percent_of_heat": 4.2}, {"branch": 3, "at": "q = (0, 1/5, 1/5)", "equivalent_wavevectors": 6, "frequency_cm-1": 63, "speed_km_per_s": 5.8, "lifetime_ps": 8.9, "percent_of_heat": 4.1}, {"branch": 3, "at": "q = (1/5, 0, 1/5)", "equivalent_wavevectors": 6, "frequency_cm-1": 62, "speed_km_per_s": 5.7, "lifetime_ps": 6.9, "percent_of_heat": 3.1}, {"branch": 2, "at": "q = (1/5, 0, 1/5)", "equivalent_wavevectors": 6, "frequency_cm-1": 36, "speed_km_per_s": 3.5, "lifetime_ps": 18, "percent_of_heat": 3.1}, {"branch": 2, "at": "q = (0, 0, 1/5)", "equivalent_wavevectors": 2, "frequency_cm-1": 19, "speed_km_per_s": 3.1, "lifetime_ps": 68, "percent_of_heat": 2.8}, {"branch": 1, "at": "q = (0, 0, 1/5)", "equivalent_wavevectors": 2, "frequency_cm-1": 19, "speed_km_per_s": 3.1, "lifetime_ps": 68, "percent_of_heat": 2.8}], "heat_capacity_weighted_anharmonic_linewidth_percent_of_frequency": 4.1, "cubic_forces_at_classical_thermal_displacements_percent_of_harmonic": 22, "four_phonon_percent_of_heat_carrying_phonons_scattering": 6, "tunnelling_percent_of_conductivity": 19}, "ground_state": {"method": "r²SCAN", "program": "dft", "energy_above_hull_meV_per_atom": 0, "magnetic_order": "none"}, "notes_on_the_results": {"notes": ["The conductivity would be 5% higher without four-phonon scattering, and unchanged in the relaxation-time approximation.", "Our own correction for the longest sound waves, which phono3py's mesh samples poorly, gives 14% of the conductivity.", "Tunnelling isn't calculated again for the mean values without four-phonon scattering, with one isotope of each element and in grains, but is held at 0.63 W/(m K).", "By the fitted force constants, the lowest optical mode at Γ is 103 cm⁻¹, with 68% of its kinetic energy on W (34% on W2 and 34% on W1), 18% on Ca and 14% on O; and the lowest mode of the waves that double the cell, at q = (1/2, 0, 1/2), is 70 cm⁻¹, with 54% of its kinetic energy on W (54% on W2), 27% on Ca and 18% on O (16% on O2).", "At 600 K its phonons are strongly damped. Heat then also shifts their frequencies, which is left out, and can change the value by a third or more.", "A separate calculation of its harmonic spectrum, by frozen waves, found no imaginary mode at its own wavevectors."]}, "run_times": {"this_property": ["Drawing of randomly displaced supercells: 3 s on 4 vCPUs (AMD EPYC).", "r²SCAN single point, 68 runs: from 10 s (80 atoms, 4 k-points) to 38 s (100 atoms, 2×2×2 k-mesh) on 16 vCPUs (AMD EPYC), summing to 18 min.", "r²SCAN single point, 6 runs (60 atoms, 4 k-points): 18 to 27 s each on 4 vCPUs (AMD EPYC), summing to 2.1 min.", "r²SCAN DFPT permittivity and Born charges with their ground state (20 atoms, 54 k-points, further k-points of its own for the field's response): 12 s on 16 vCPUs (AMD EPYC).", "phono3py and FourPhonon, phonon Boltzmann transport with three-phonon scattering and randomly sampled four-phonon processes, after a fit of force constants to given forces (20 atoms, 375 three-phonon q-points): 3.9 min on 16 vCPUs (Intel Xeon).", "Together these used 6.1 vCPU-hours."]}}